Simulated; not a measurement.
{"formula": "Zn2V2O7", "space_group": "P-1", "property": "surface energy and band edges", "of": {"face": "(0 0 1)", "termination": "O, with O at 0.44 Å and Zn at 0.80 Å beneath it as cut"}, "method": {"name": "r²SCAN on a slab, with HSE06 for the band edges that are marked so", "program": "dft", "known_error": "In our tests on ten faces, ionisation energies were on average 0.4 eV off in HSE06 and 0.8 in r²SCAN, and up to 1.1 and 1.7 too low (MgO), and seven faces' affinities 0.3 and 0.4 eV off on average, and up to 0.9 and 1.2; the surface energy is untested."}, "notes": ["The cut breaks 7.4 V–O (2.25 Å) and 7.4 Zn–O (2.07 Å) bonds per nm², for the two new faces together.", "The slab is bare and stoichiometric. A learned potential (PET-OMat) chose its cut and starting positions, from which r²SCAN relaxed it, with its middle held. A reconstruction may have been missed.", "The remaining notes are on the crystal's structure and ground state.", "In our tests on thirteen oxides of pentavalent V, the gap in r²SCAN was from 13% narrower than the measured one to 30% wider, and more often wider."], "values": {"surface_energy_J_per_m2": 0.48, "ionisation_energy_eV": 7.41, "electron_affinity_eV": 4.98, "ionisation_energy_hse06_eV": 8.21, "electron_affinity_hse06_eV": 4.54, "gap_at_face_eV": 2.43, "tensile_surface_stress_averaged_over_directions_N_per_m": 1.4, "outer_atoms_move_out_from_slab_middle_A": {"O": -0.12}}, "structure": {"cell": {"a": 5.09, "b": 5.434, "c": 10.569, "alpha": 102.1, "beta": 100.43, "gamma": 102.3}, "sites": [["Zn", "2i", 0.0377, 0.2878, 0.0758], ["Zn", "2i", 0.3825, 0.2363, 0.392], ["V", "2i", 0.012, 0.3942, 0.631], ["V", "2i", 0.4277, 0.1791, 0.8567], ["O", "2i", 0.1232, 0.3843, 0.2728], ["O", "2i", 0.206, 0.8994, 0.4276], ["O", "2i", 0.2167, 0.0703, 0.9535], ["O", "2i", 0.2451, 0.4819, 0.5284], ["O", "2i", 0.2629, 0.6189, 0.0471], ["O", "2i", 0.2593, 0.354, 0.7599], ["O", "2i", 0.4796, 0.9266, 0.7567]], "relaxed_in": "r²SCAN", "starting_structure": "a guess, made by putting other elements into another crystal's structure, and relaxing or resizing it with learned potentials", "slab": {"atoms": 66, "thickness_A": 30.1, "surface_cell": {"a": 5.09, "b": 5.43, "gamma": 102.3}}}, "ground_state": {"method": "r²SCAN", "program": "dft", "energy_above_hull_meV_per_atom": 13, "magnetic_order": "none"}, "notes_on_the_results": {"notes": ["Another cut of this face gives 0.53 J/m².", "The remaining notes are on the crystal's structure and ground state.", "The crystal lies 13 meV per atom above another structure of this formula, one from the Materials Project in space group C2/c."]}, "run_times": {"this_property": ["The learned potential PET-OMat, first guess at the structure, which DFT may not use (22 atoms): 11 s on 4 vCPUs (AMD EPYC).", "The learned potential PET-OMat, screening and relaxations of candidate slabs, 4 runs: from 2.8 min (at most 128 atoms, 1 face) to 16 min (at most 128 atoms, 18 faces) on 16 vCPUs (AMD EPYC), summing to 28 min.", "r²SCAN relaxation in a fixed cell, 7 runs (cell with vacuum): from 23 s (44 atoms, 12 k-points, 7 steps) to 90 s (88 atoms, 6 k-points, 11 steps) on 16 vCPUs (AMD EPYC), summing to 5.1 min.", "r²SCAN single point, 11 runs: from 7 s (22 atoms, 64 k-points) to 51 s (88 atoms, 8 k-points, cell with vacuum) on 16 vCPUs, summing to 4.2 min.", "r²SCAN single point, 2 runs (22 atoms): 11 s (48 k-points) and 12 s (40 k-points) on 4 vCPUs (AMD EPYC).", "r²SCAN single point with band energies, 4 runs: from 8 s (22 atoms, 50 k-points, bands at 1 k-point) to 81 s (88 atoms, 8 k-points, bands at 22 k-points, cell with vacuum) on 16 vCPUs, summing to 3.4 min.", "r²SCAN single point with band energies (22 atoms, 32 k-points, bands at 1 k-point): 9 s on 4 vCPUs (AMD EPYC).", "HSE06 single point with band energies (22 atoms, 50 k-points, bands at 7 k-points): 31 s on 16 vCPUs (AMD EPYC).", "HSE06 single point, 3 runs (cell with vacuum): from 58 s (44 atoms, 9 k-points) to 1.7 min (66 atoms, 6 k-points) on 16 vCPUs (AMD EPYC), summing to 3.8 min.", "Together these used 12 vCPU-hours.", "These runs were for 4 cuts of its faces together."]}}